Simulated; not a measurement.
{"property": "adsorption energy", "adsorbate": "EtOH", "adsorbate_name": "ethanol", "adsorbate_formula": "C2H6O", "surface": "bare bixbyite In₂O₃(111)", "series": ["Adsorption of water and the alcohols, ROH, on bare bixbyite In₂O₃(111), changing the group R", "Adsorption of ethyl compounds, EtX, on bare bixbyite In₂O₃(111), changing the head group X", "Adsorption of EtOH on bare oxides, changing the oxide", "Adsorption of EtOH on bixbyite In₂O₃(111), changing how the surface is ended"], "definition": "The energy of the slab with one adsorbate, less those of the relaxed clean slab and the free adsorbate, so that a negative one means binding. It has no zero-point, thermal or spin–orbit term.", "method": "Plane-wave PAW DFT, with a dipole correction and Gaussian smearing of 0.01 eV, extrapolated to none. r²SCAN+rVV10 relaxed the slabs at a cutoff of 570 eV with the Γ point. rev-vdW-DF2, RPBE-D3, HSE06-D3 and ωB97M-V are self-consistent single points on those structures, at 510 eV (570 for ωB97M-V). D3 is the dftd3 library's, with zero damping for RPBE and Becke–Johnson damping for HSE06. The free adsorbate is in a box, at Γ, relaxed from a conformer that the learned potential OrbMol chose. The DFT code's cutoffs are the middle of a smooth edge, and its single points have its search for lower electronic states. The slab's runs have no spin, and that with the adsorbate was tested for a magnetic state.", "slab": "The slab was cut from the bulk crystal, with 3 trilayers, of which the lowest is held. Its back is bare and relaxed. Its cell has 72 O and 48 In, and one adsorbate on one side, which is 0.56 per nm².", "search": "The learned potential PET-MAD with D3 proposed poses from 80 starts and 48 further moves. DFT took a few steps in 10 trials, and went on to relax 4. The search was for the whole molecule, and didn't look for its reactions, whose products may lie much lower. Starts were put in contact, so a barrier may lie between the gas and a structure here.", "known_errors": "Against 25 measured energies of small molecules on bare MgO, TiO₂ and ZnO, r²SCAN+rVV10 passed our check. It missed them by 0.12 eV on average (20% of their mean), always binding too strongly, and changes between like cases by 0.08 eV (23%). The other methods' errors in the energies were 9% in rev-vdW-DF2, 17% in RPBE-D3, 24% in HSE06-D3 and 19% in ωB97M-V. In 76 adsorptions of molecules on silicon and, less often, its oxide and nitride, mostly weak ones, the mean differences from our values corrected to CCSD(T) were 8% (0.05 eV) for r²SCAN+rVV10, 10% for rev-vdW-DF2, 12% for ωB97M-V, 15% for RPBE-D3 and 17% for HSE06-D3. In 70 random cases, two searches that were at least as thorough as this one differed by over 0.05 eV in five (by up to 1.2 eV, or about 50%), and in a sixth only one of them found a minimum with the molecule whole. So a lower structure is missed in a few per cent or more. In 25 cases, 1.3 to 2 times the area moved the energy by 0.02 eV on average (1%), and 0.19 at most. In 27 cases on nine crystalline faces, a slab half as thick again moved it by 0.01 eV on average (1%) and 0.08 at most, but on rutile TiO₂(110) the thickness moved it by up to 0.3 eV (12%).", "adsorption_energy_eV": {"r²SCAN+rVV10": -1.24, "rev-vdW-DF2": -1.03, "RPBE-D3": -0.91, "HSE06-D3": -1.17, "ωB97M-V": -1.22}, "agreement": "The 5 functionals agree on the sign. They span 0.33 eV, or 27% of r²SCAN+rVV10's value.", "log10_of_the_desorption_rate_per_s": {"about": "Only an estimate, which takes the binding energy for the barrier. Its prefactor of 1e16 per second is assumed, and could be off by two or three powers of ten. Each 0.1 eV of error in the energy is about another, and r²SCAN+rVV10 mostly binds too strongly, so the true rate is probably higher, and may lie outside the range. A reaction may come first.", "150 °C": {"r²SCAN+rVV10": 1, "range_over_the_functionals": [1, 5]}, "300 °C": {"r²SCAN+rVV10": 5, "range_over_the_functionals": [5, 8]}}, "in_r²SCAN+rVV10": {"geometry": {"about": "A bond here is a distance within 0.4 Å of the sum of two covalent radii, or 0.3 Å with H.", "binding": "Its O is bonded to 1 In of the surface. It donates 1 hydrogen bond.", "bonds_to_the_surface": {"adsorbate O (which had bonds to 1 C and 1 H) to surface In (which had bonds to 5 O)": {"ang": [2.36], "bond_index_ICOBI": [0.24]}}, "hydrogen_bonds_ang": [{"adsorbate O–H···O": 1.73}], "height_of_its_lowest_O_over_the_outermost_O_ang": 0.98, "its_most_changed_bonds_free_and_adsorbed_ang": {"O–H": [[0.96, 1.0]], "C–O": [[1.426, 1.439]]}, "angles_free_and_adsorbed_deg": {"at its bonded O": [[108.3], [110.9]]}, "largest_move_in_the_slab_but_for_H_ang": {"In": 0.08}, "shortest_distance_to_its_periodic_images_ang": 10.86}, "parts_of_the_energy_eV": {"straining_the_slab": 0.09, "straining_the_adsorbate": 0.06, "joining_the_two_in_those_shapes": -1.39}, "rVV10's_term_within_the_whole_eV": -0.26, "bader_charges_e": {"net_on_the_adsorbate's_atoms": 0.02, "at_its_closest_bonds_before_and_after": {"adsorbate O (which had bonds to 1 C and 1 H)": [-1.11, -1.2], "surface In (which had bonds to 5 O)": [1.89, 1.94]}}, "dipole_of_the_free_adsorbate_debye": 1.54, "shift_of_the_vacuum_level_on_adsorption_eV": -0.41, "other_relaxed_structures": [{"binding": "Its O is bonded to 1 In of the surface. It donates 1 hydrogen bond.", "closest_bonds": ["adsorbate O (which had bonds to 1 C and 1 H) to surface In (which had bonds to 5 O), 2.32 Å"], "energy_from_the_same_zero_eV": -1.16}], "structure": {"about": "In Å, from the slab's nearest atom, with z along the outward normal.", "cell_ang": [[14.324, 0.0, 0.0], [-7.162, 12.405, 0.0], [0.0, 0.0, 29.0]], "adsorbate": ["C -4.29 1.00 2.03", "C -2.84 0.63 2.20", "O -2.37 0.05 0.97", "H -4.88 0.14 1.70", "H -4.41 1.82 1.31", "H -4.72 1.35 2.97", "H -2.24 1.51 2.44", "H -2.72 -0.11 2.99", "H -1.39 -0.15 1.02"], "nearest_atoms_of_the_slab": ["O 0.00 0.00 0.00", "In -1.59 1.17 -0.96", "O -5.61 3.15 -0.50", "In -5.53 1.08 -1.13", "O -1.90 -0.72 -1.90", "In -0.05 -1.82 -1.16", "O -3.56 1.71 -1.67", "In -3.63 3.87 -0.90", "O -7.30 0.18 -0.53", "O -1.70 3.25 -0.37", "O -5.06 -1.14 -1.40", "O -1.60 -3.17 -0.53", "In -3.32 -2.28 -1.34", "In 1.73 0.99 -0.82"]}}, "orbital_levels_from_the_vacuum_eV": {"about": "A thin slab's edges differ from a thick crystal's, and may be those of either face. An empty level within 1.2 eV of the vacuum is left out.", "r²SCAN+rVV10": {"clean_slab_over_the_whole_zone": {"highest_filled": -6.5, "lowest_empty": -5.09}, "free_adsorbate": {"highest_filled": -6.51}, "with_the_adsorbate_on_the_mesh": {"highest_filled": -6.11, "lowest_empty": -4.66, "shares_of_those_on_the_adsorbate": [0.0, 0.01]}}, "HSE06": {"clean_slab_over_the_whole_zone": {"highest_filled": -7.18, "lowest_empty": -4.79}, "free_adsorbate": {"highest_filled": -7.46}, "with_the_adsorbate_on_the_mesh": {"highest_filled": -6.8, "lowest_empty": -4.38, "shares_of_those_on_the_adsorbate": [0.0, 0.01]}}}, "runs_below": "They are those on the slab with its adsorbate, and any that ran out of memory. The references' had like inputs, and are left out with their warnings. The first steps were stopped after six on purpose, which the DFT code can call a failure.", "run_times": ["search for poses with the learned potential PET-MAD-S 1.6.0 and D3 (129 atoms): 979 s on 16 vCPUs (Intel Xeon).", "r²SCAN+rVV10 first steps from several poses in the DFT code, 3 runs (129 atoms): 310 to 626 s each on 8 vCPUs (AMD EPYC).", "r²SCAN+rVV10 relaxation, 4 runs (129 atoms): 277 to 901 s each on 8 vCPUs (AMD EPYC).", "r²SCAN+rVV10 single point, 2 runs (129 atoms): 158 to 227 s each on 16 vCPUs (AMD EPYC).", "rev-vdW-DF2 and RPBE single points (129 atoms): 82 s on 8 vCPUs (AMD EPYC).", "HSE06 single point (129 atoms): 17 s on one H100.", "ωB97M-V single point (129 atoms): 26 s on one H200."]}